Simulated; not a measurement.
{"formula": "CaB2C2", "space_group": "I4/mcm", "property": "point defect", "of": {"defect": "La on Ca's site"}, "method": {"name": "HSE06 supercell at one k-point, with the atoms held where r²SCAN left them after a search in PBEsol, and corrected for its size", "program": "VASP 6.6.1, with our DFT code for the band gap and the permittivities, and pydefect 0.10.1 for the correction", "known_error": "Twenty donors' levels were 0.13 eV from measured ones on average, but the eight deeper than 0.1 eV were 0.3 off and the worst 1.2."}, "notes": ["Charges from +1 to −1 were calculated, in a supercell of 80 atoms whose images lie 10.6 Å apart. There, at one mean-value k-point, away from Γ, VASP relaxed eight defect structures with PBEsol, and then, with r²SCAN, the best at each charge that the defect held. A relaxation stops, often at its first step in the second functional, once it is predicted to gain under 4 meV more in the first or 8 meV in the second, and that gain is counted. One that runs out of steps may have up to 50 meV left. The size correction (after Kumagai and Oba) uses a static permittivity of 16 to 20 by axis.", "Only the nearest neighbours are listed, so longer bonds may be left out.", "A shallow level's depth isn't the hybrid's own, since the model takes its mass and permittivity from the study in r²SCAN."], "caution": "Some of these results are doubtful; see the notes after them.", "values": {"host_band_gap_eV": 1.0, "stable_charges": [1, 0], "transition_levels": [{"charges": "+1/0", "above_valence_band_eV": 0.97, "below_conduction_band_eV": 0.03, "kind": "shallow donor"}]}, "structure": {"cell": {"a": 5.346, "c": 7.391}, "sites": [["Ca", "4a", 0, 0, 0.25], ["B", "8h", 0.1385, 0.6385, 0], ["C", "8h", 0.3404, 0.8404, 0]], "relaxed_in": "r²SCAN", "starting_structure": "a calculated one from the Materials Project"}, "ground_state": {"method": "r²SCAN", "program": "our DFT code", "energy_above_hull_meV_per_atom": 0, "magnetic_order": "none"}, "notes_on_the_results": {"notes": ["VASP then ran HSE06 on two of the defect's structures and on the perfect cell, with the atoms held. Those are the states that were stable in r²SCAN or might become so, and the hybrid hasn't tested any other charge. The valence-band top is the perfect cell's highest level, moved by r²SCAN's step from its k-point to the true top, and the gap of 1.0 eV is HSE06's by our DFT code.", "As the Fermi level rises through the gap, the defect's charge goes from +1 to 0. (+1/0) is shallow: no deeper state of its electron was found, and a hydrogen-like model with a calculated band mass of 0.64 free-electron masses binds it by roughly 0.025 eV. No negative state was found to be stable in the gap.", "Counting from the valence-band top, the study from r²SCAN's energies, in the same gap, has (+1/0) shallow, about 0.025 eV from the conduction-band bottom by a hydrogen-like model.", "At a charge of +1, it has 8 C at 2.72 to 2.77 Å and 8 B at 2.79 to 2.84 Å, where Ca had 8 C at 2.73 Å and 8 B at 2.77 Å.", "In HSE06 some of the charge is in a band at a charge of 0, so that state is left out.", "Where La has a partly filled d or f shell, its levels are less sure, since its structures and spins are r²SCAN's, and a hybrid too can misplace such a shell. At a charge of −1 the extra electrons spread widely from each of the search's usual starting structures that settled in PBEsol, whose conduction band lies too low. So four distorted starting structures were relaxed again at a k-point where that band lies 0.34 eV higher. None gave a settled structure with those electrons localised in the gap. A DX centre isn't ruled out.", "These further numbers aren't settled. A state at a charge of 0 isn't counted, since some of the charge is in a band. If it is counted, then by HSE06's own states, at +1 and 0, (+1/0) lies 0.08 eV inside the conduction band. The energy of so spread an electron depends on the cell. At its one k-point, the perfect crystal's lowest empty level lies 0.49 eV above the conduction-band bottom, and the electron gains up to 0.15 eV by exchange with itself.", "The remaining notes are on the crystal's structure and ground state.", "At its size, the gap in r²SCAN is typically 20 to 40% too narrow, by our tests, and can be under half the real one."]}, "run_times": {"this_property": ["Our DFT code, r²SCAN single point (10 atoms, 5×5×5 k-mesh): 6 s on 4 vCPUs (AMD EPYC).", "Our DFT code, HSE06 single point with band energies (10 atoms, 5×5×5 k-mesh, bands at 6 k-points): 40 s on 16 vCPUs (AMD EPYC).", "Our DFT code, r²SCAN single point with band energies (10 atoms, 6×6×6 k-mesh, bands at 4 k-points): 8 s on 4 vCPUs (AMD EPYC).", "Our DFT code, r²SCAN DFPT Γ-point phonons, permittivity and Born charges with their ground state (10 atoms, 192 k-points, 9×9×9 k-mesh for the density and further k-points of its own for the field's response): 22 s on 16 vCPUs (AMD EPYC).", "pydefect, finite-size charge corrections, 8 runs: 2 s each on 4 vCPUs (AMD EPYC), summing to 16 s.", "Its runs, timed or not, include those on the perfect crystal, and the semilocal search for the defect's structures."]}}